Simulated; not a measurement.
{"property": "XPS core-level shifts at a defect", "host": "zinc-blende GaAs", "formula": "GaAs", "space_group": "F-43m", "defect": "Na on a site of Ga", "symbol": "Na_Ga(-2)", "charge": -2, "series": ["Core-level shifts of the host's atoms around a guest on a site of Ga in zinc-blende GaAs"], "method": "Every value is calculated by DFT, and not measured, in the plane-wave PAW program VASP 6.6.1. The cell has 216 sites, on a lattice from r²SCAN in our DFT code, with one mean-value k-point, a cutoff of 410 eV, a finer grid for the density than usual and the PAW files As_GW, Ga_GW and Na_pv. The Ga that gets a hole has Ga_d_GW instead, whose d shell is in the valence, both with the hole and without, but not in the relaxation or the table of atoms. The start is the lowest state of this charge in an earlier search of many sites, shapes and spins, in r²SCAN and HSE06. Its relaxation is in the meta-GGA r²SCAN, as a closed shell. That state's bonds, charges and core levels are used to choose at most three atoms, within 5.5 Å of the defect. On that structure, r²SCAN, the screened hybrid HSE06 and the GGA PBEsol give each one's binding energy as the difference of two total energies (ΔSCF), without and with a whole core hole. Its electron leaves the cell, the valence electrons relax, and the atoms and the other core electrons are held. The hole has no spin, and there is no spin–orbit coupling. Such an energy holds a constant of the PAW file, so only its shift is given, from a reference in the same supercell. Our own code aligns each cell with the perfect one by its far atoms' core levels, and takes out the potential of a charged defect's images, as Kumagai and Oba's point charges (Phys. Rev. B 89, 195205) in the crystal's calculated static permittivity. Bader charges are from critic2, with the smooth valence density summed in the whole density's basins, so they can differ from all-electron ones. The warm-ups start from neutral atoms' density, which in a charged cell draws a harmless warning from VASP's mixer (BRMIX).", "definitions": "A positive shift is to a higher binding energy. It's that between two peaks of one sample, with one Fermi level, in the limit of few defects. A defect that moves the Fermi level also moves all the peaks together, which isn't counted. A charged defect's own potential is counted, with no screening by free carriers or by a nearby defect of the other sign. The initial-state part is from the Kohn–Sham core level in the ground state, and the screening part is the rest, which is negative where the electrons screen the hole better than at the reference. The final state is the one that an SCF with a closed shell reached, and there are no satellites, widths or intensities. Few atoms lie beside a dilute defect, so a shift doesn't show that its peak could be seen. A small v is a vacancy.", "lab_check": "This method missed its lab check, whose mark was a mean miss of 25%. On 36 shifts of a host's atom with one or two known bonds changed, r²SCAN's mean miss was 0.63 eV, or 56% of the measured shifts' mean size (59% in HSE06 and 52% in PBEsol). Of the 34 that were measured at 0.3 eV or more, it gave 33 the right sign and 1 almost no shift, but it gave the smaller shift of Si–H in silicon the wrong sign. All are lines of O, C, Si, Ge or As, so no metal's line was checked, and none was measured at a lone defect in a bulk crystal. They are of the same bond at a surface, at an interface or in a film, where its strain, screening and charge differ. Our shift was too large in 13 of the 14 where our defect was charged (mostly O–H), and too small in 15 of the 22 where it was neutral. On 6 shifts between two forms of a guest, mostly in heavily doped or implanted samples, r²SCAN's mean miss was 2.55 eV (89%), with every sign right. Most of that miss is from two shifts in SiO₂ between forms of opposite charge, which it made about 2.5 times too large.", "known_error": "In our tests in r²SCAN, a cell about twice as large moved 35 shifts at 16 charged defects by a mean 0.02 eV (1.5% of their mean size) and at most 0.08, and 12 shifts at 6 neutral ones by a mean 0.04 eV (6%) and at most 0.15, at a deep defect in silicon. A cutoff of 600 eV with harder PAW files for the light elements moved 20 shifts by a mean 0.01 eV (0.7%). Like atoms' core levels in the perfect cells differ by up to 0.04 eV, and mostly by under 0.01, so a shift of under 0.1 eV means little. Searching 47 defects again, with three times the random moves, found a state that was over 0.1 eV lower at 5 of their 154 stable charges (3%), all in oxides.", "notes": ["Na's own line isn't given, as this defect is the reference for Na's other forms in this crystal.", "With one k-point, atoms that should be alike beside a deep defect in silicon can differ in their places and shifts, and the most shifted of them is the one given. This host's narrow gap probably gives it the same error.", "This PAW file for As freezes the shallow 3d shell that holds the hole, which can put its shifts off, above all beside O or F. "], "lines": [{"line": "As 3d", "atom": "As2", "which": "the As whose bonds the defect changes most, or one of several such, which is on or near a site of its own, 2.6 Å from the nearest part of the defect", "neighbours_in_r²SCAN": "3 Ga at 2.39 Å and 1 Na at 2.60 Å", "Bader_charge_in_r²SCAN_e": -0.79, "against": "the line of As in the perfect crystal", "shift_eV": {"r²SCAN": -1.22, "HSE06": -1.24, "PBEsol": -1.13}, "agreement_between_methods": "The three methods agree on the sign. They span 0.11 eV, or 9% of their mean size.", "parts_in_r²SCAN_eV": {"initial_state": -1.3, "screening": 0.08}, "alignment_and_images_included_in_r²SCAN_eV": -0.35, "reference_sites_in_r²SCAN": [{"neighbours": "4 Ga at 2.45 Å", "Bader_charge_e": -0.67}]}, {"line": "Ga 2p", "atom": "Ga9", "which": "of the Ga at and around the defect, the one with the largest initial-state shift, which is on or near a site of its own, 4.0 Å from the nearest part of the defect", "neighbours_in_r²SCAN": "4 As at 2.39 to 2.48 Å", "Bader_charge_in_r²SCAN_e": 0.66, "against": "the line of Ga in the perfect crystal", "shift_eV": {"r²SCAN": -0.54, "HSE06": -0.55, "PBEsol": -0.51}, "agreement_between_methods": "The three methods agree on the sign. They span 0.04 eV, or 8% of their mean size.", "parts_in_r²SCAN_eV": {"initial_state": -0.54, "screening": 0.0}, "alignment_and_images_included_in_r²SCAN_eV": -0.34, "reference_sites_in_r²SCAN": [{"neighbours": "4 As at 2.45 Å", "Bader_charge_e": 0.67}]}], "structure_in_r²SCAN": {"shape": "One Na lies on a 4-fold site of Ga, with 4 As at 2.60 to 2.62 Å.", "largest_force_eV_per_Å": 0.03, "triplet_above_the_closed_shell_at_this_structure_and_k_point_eV": 1.4, "nearest_and_most_shifted_atoms": {"columns": "atom, x, y and z (Å from the defect's middle), Bader charge (e), and initial-state shift (eV; As 3d and Ga 2p) from its own site in the perfect crystal, or for one of the defect's own atoms from its reference. The initial-state shifts of Ga are rough here, with the d shell frozen, which has moved them by up to 0.6 eV, or more than their size", "rows": ["Na1 0.000 0.000 0.000 +0.77 –", "As2 1.498 -1.496 -1.518 -0.79 -1.30", "As3 -1.520 -1.494 1.499 -0.79 -1.30", "As4 1.495 1.521 1.498 -0.79 -1.30", "As5 -1.511 1.513 -1.508 -0.79 -1.29", "Ga6 2.838 -2.837 -0.064 +0.66 -0.57", "Ga7 2.837 0.068 2.840 +0.66 -0.57", "Ga8 -0.068 -2.837 2.840 +0.66 -0.57", "Ga9 0.049 -2.840 -2.856 +0.66 -0.58", "Ga10 2.842 -0.047 -2.857 +0.66 -0.58", "Ga11 -2.858 -2.840 0.051 +0.66 -0.58", "Ga12 2.841 2.859 0.050 +0.66 -0.58", "Ga13 0.047 2.860 2.844 +0.66 -0.58", "Ga14 -2.859 -0.047 2.844 +0.66 -0.58", "Ga15 -2.855 0.065 -2.852 +0.66 -0.57", "Ga16 -0.063 2.856 -2.852 +0.66 -0.57"]}, "primitive_cell_Å": ["2.8340 -2.8341 0.0000", "-2.8340 0.0000 -2.8340", "2.8340 2.8341 0.0000"], "supercell_matrix": [[3, 6, 3], [3, 0, 3], [3, 0, -3]], "nearest_image_Å": 17}, "run_times": ["r²SCAN relaxation in VASP, with core levels and a triplet's single point (216 atoms): 1,316 s on 16 vCPUs (Intel Xeon).", "r²SCAN relaxation of the perfect cell in VASP, with core levels (216 atoms): 655 s on 16 vCPUs (AMD EPYC).", "r²SCAN single point in VASP, and its Bader charges in critic2, 2 runs (216 atoms): 924 to 976 s each on 16 vCPUs (AMD EPYC).", "r²SCAN single points without a core hole and with each, in VASP, from a semilocal warm-up, 4 runs (216 atoms): 710 to 1,392 s each on 16 vCPUs (AMD EPYC).", "HSE06 single point without a core hole, in VASP, from a semilocal warm-up, 4 runs (216 atoms): 1,531 to 2,547 s each on 16 vCPUs (AMD EPYC, Intel Xeon).", "HSE06 single point with a core hole, in VASP, from a semilocal warm-up, 4 runs (216 atoms): 1,613 to 2,342 s each on 16 vCPUs (AMD EPYC, Intel Xeon).", "PBEsol single points without a core hole and with each, in VASP, from a semilocal warm-up, 4 runs (216 atoms): 564 to 723 s each on 16 vCPUs (AMD EPYC, Intel Xeon).", "PBEsol single point without a core hole, in VASP, from a semilocal warm-up (216 atoms): 140 s on 16 vCPUs (Intel Xeon)."]}